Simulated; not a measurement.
{"title": "Co-reactant's ligand exchange, on α-cristobalite SiO₂(101) with 4.9 single silanols per nm²: first FeCp₂ binds at O–H and loses Cp as CpH; and in this step H₂S replaces the grafted group's Cp with SH, releasing CpH", "sort": "co-reactant's ligand exchange", "process": "Steps of this sort occur in a co-reactant's half-cycle of atomic layer deposition. These molecules and this surface are one of many combinations that were calculated for comparison, and need not be a working process.", "equation": "O–Fe(C₅H₅)* + H₂S → O–Fe(SH)* + CpH", "notation": "A star marks what is bound to the surface. The atoms before a grafted atom count the surface's hydrogens that its ligands have taken, and it may be bonded to more. Cp is cyclopentadienyl.", "surface": "α-cristobalite SiO₂(101) with 4.9 single silanols per nm², carrying the product of O–H* + FeCp₂ → O–Fe(C₅H₅)* + CpH. Its Fe atom is bonded to one O and one OH of the face's own", "molecules": ["FeCp₂, bis(cyclopentadienyl)iron", "H₂S, hydrogen sulfide", "CpH, cyclopentadiene"], "series": [{"series": "on α-cristobalite SiO₂(101) with 4.9 single silanols per nm²: first M(C₅H₅)₂ binds at O–H and loses Cp as CpH; and in this step H₂S replaces the grafted group's Cp with SH, releasing CpH", "what_changes": "the central atom M", "here": "Fe"}, {"series": "on α-cristobalite SiO₂(101) with 4.9 single silanols per nm²: first FeL₂ binds at O–H and loses L as HL; and in this step H₂S replaces the grafted group's L with SH, releasing HL", "what_changes": "the ligand L", "here": "Cp"}, {"series": "on α-cristobalite SiO₂(101) with 4.9 single silanols per nm²: first FeCp₂ binds at O–H and loses Cp as CpH; and in this step HY replaces the grafted group's Cp with Y, releasing CpH", "what_changes": "the molecule HY", "here": "H₂S"}], "method": {"slab": "The slab was cut from the bulk crystal, with two sheets of tetrahedra. Its lowest layers are held at the bulk's places, and their cut bonds are capped with H. Its top was annealed with the learned potential PET-MAD-S 1.6, and r²SCAN+rVV10 then chose among several forms. The cell has r²SCAN+rVV10's own lattice constants. For this record DFT relaxed all but the 40 held atoms of the slab's 122 (FeSi₃₂C₅H₂₀O₆₄), in a periodic cell of 12.86 by 12.86 Å at 99° (1.63 nm²) that is 25 Å high.", "dft": "Plane-wave PAW DFT in our DFT code, with a cutoff of 540 eV (around which the plane waves fade out), the Γ point alone, Gaussian smearing of 0.01 eV and a dipole correction. Each gas is one molecule in a box, at the same cutoff. Structures were converged on r²SCAN+rVV10's own forces, to 0.03 eV/Å unless a doubt says otherwise, by our optimiser, in which a learned potential only chooses the next point. Each energy is then a single point with a search for lower electronic states, magnetic ones included. The values in HSE06-D3(BJ), rev-vdW-DF2, RPBE and ωB97M-V are such single points on r²SCAN+rVV10's structures, and not those methods' own minima or saddles. RPBE has no dispersion term, so can put a state that dispersion binds, as it does a large adsorbed molecule, far too high.", "search": "Paths were searched with the potential PET-MAD (PET-MAD-S 1.6, learned from r²SCAN without spin), with D3(BJ) added. From 5 choices of reacting atoms it relaxed 191 poses with the bonds half made, tried to climb from 15 of them to saddles, and drove the bonds from 20 other starts, and found 11 paths, repeats included. The choices were of these sorts: at the grafted Fe, with the molecule's hydrogen going straight to the C₅H₅; at the grafted Fe, with the molecule's proton passed on by an OH bonded to one Si; at the grafted Fe, with the molecule's proton passed on by an OH bonded to one Fe and one Si. A second learned potential made 133 further searches for saddles and relaxed 200 poses of the adsorbed gas. The path that is given began as the second potential's proposal. 7 of the lowest paths were then tried in DFT. The record gives one that runs downhill from the gas if there is one, and otherwise the lowest, preferring those without side reactions. Each saddle has a negative curvature in DFT, and was followed down on both sides. A lower path, or another reaction altogether, may exist. Any barrier between the gas and the path's start wasn't searched for in DFT.", "zero_point_terms": "They are harmonic, from the vibrations of 14 atoms at and around the reacting bonds, with all the others held. Each is for r²SCAN+rVV10's own states, and needn't suit a method whose value is between others."}, "known_errors": ["This sort of step missed our check against measurements. Against 4 measured apparent activation energies, of silanes with silica's OH and of water with Al–CH₃, with zero-point terms added, r²SCAN+rVV10 was off by 0.27 eV on average (31% of their mean size), and too low in 2. On the same structures the error was 0.26 eV (30%) in HSE06-D3(BJ), 0.28 eV (33%) in rev-vdW-DF2, 0.48 eV (56%) in RPBE. Of 5 differences over 0.3 eV between those cases, r²SCAN+rVV10 had the right sign in 3, and was off by 0.45 eV (55%) on average. One reference was measured in supercritical CO₂, and one is our slope through two measured rates. No barrier of a metal precursor, or on a nitride, was checked. As a rough test of energies, one molecule's ligand exchanges in r²SCAN+rVV10 released this share of a whole cycle's measured heat, which includes the film's condensation: 72% for Al₂O₃.", "In 97 random steps of this kind, searched with one potential, a second search with twice the tries found a path more than 0.1 eV lower, or one with no barrier, in 16, where barriers averaged 0.9 eV. Three slower ones hadn't ended, and neither search can find a mechanism that wasn't among its routes.", "On our structures, mostly of non-metals, VASP's single points repeated 133 of r²SCAN+rVV10's barriers to 0.008 eV on average (1% of their mean size), and 159 reaction energies to 0.012 eV (1%). A finer k-mesh moved such values by under 0.01 eV on average (under 1%), and by 0.17 eV at most.", "Energies are electronic ones, extrapolated to no smearing, with no zero-point, thermal or entropy terms and no spin–orbit coupling. They hold for this slab and coverage, and the slab's size wasn't varied for this case."], "reacting_bonds": {"site_and_mechanism": "at the grafted Fe, with the molecule's hydrogen going straight to the C₅H₅", "bonds_to_form": ["H124–C114", "Fe112–S123"], "bonds_to_break": ["S123–H124"], "bonds_free_to_break_or_stay": ["Fe112–C113", "Fe112–C114", "Fe112–C115", "Fe112–C116", "Fe112–C117"]}, "outcome": "One saddle was found on the path. The path's largest rise is from the path's end to the products apart.", "values": [{"quantity": "barrier", "definition": "The energy of the saddle less that of the path's start.", "eV": {"r²SCAN+rVV10": 0.57, "HSE06-D3(BJ)": 0.54, "rev-vdW-DF2": 0.56, "RPBE": 0.41, "ωB97M-V": 0.83}, "agreement": "The slab's 4 methods with dispersion span 0.29 eV, or 51% of r²SCAN+rVV10's value.", "zero_point_term_to_add_eV": {"r²SCAN+rVV10": -0.1}}, {"quantity": "saddle's energy from the gas", "definition": "The energy of the saddle less that of the reactants apart. It's negative where the saddle lies below the gas's level.", "eV": {"r²SCAN+rVV10": 0.02, "HSE06-D3(BJ)": -0.02, "rev-vdW-DF2": 0.08, "RPBE": 0.42, "ωB97M-V": 0.3}, "agreement": "The slab's 4 methods with dispersion lie on both sides of zero, and span 0.32 eV.", "zero_point_term_to_add_eV": {"r²SCAN+rVV10": -0.02}}, {"quantity": "reverse barrier", "definition": "The energy of the saddle less that of the path's end.", "eV": {"r²SCAN+rVV10": 0.94, "HSE06-D3(BJ)": 0.73, "rev-vdW-DF2": 0.96, "RPBE": 0.71, "ωB97M-V": 0.84}, "agreement": "The slab's 4 methods with dispersion span 0.23 eV, or 24% of r²SCAN+rVV10's value.", "zero_point_term_to_add_eV": {"r²SCAN+rVV10": -0.17}}, {"quantity": "largest rise", "definition": "Each method's own largest rise from one state to a later one, between the reactants and the products, among the states that it calculated. In r²SCAN+rVV10 it's from the path's end to the products apart.", "eV": {"r²SCAN+rVV10": 1.1, "HSE06-D3(BJ)": 0.79, "rev-vdW-DF2": 1.04, "RPBE": 0.42, "ωB97M-V": 0.83}, "agreement": "The slab's 4 methods with dispersion span 0.31 eV, or 28% of r²SCAN+rVV10's value.", "zero_point_term_to_add_eV": {"r²SCAN+rVV10": -0.07}}, {"quantity": "adsorption energy", "definition": "The energy of the path's start less that of the reactants apart. It's negative where the gas binds, before it reacts. Only places near the reacting sites were searched.", "eV": {"r²SCAN+rVV10": -0.55, "HSE06-D3(BJ)": -0.56, "rev-vdW-DF2": -0.49, "RPBE": 0.01, "ωB97M-V": -0.52}, "agreement": "The slab's 4 methods with dispersion agree on the sign, and span 0.07 eV, or 13% of r²SCAN+rVV10's value.", "zero_point_term_to_add_eV": {"r²SCAN+rVV10": 0.08}}, {"quantity": "reaction energy", "definition": "The energy of the products apart less that of the reactants apart. It's negative where the step releases energy. The surface after was relaxed from this path's end, and may not be in its lowest form.", "eV": {"r²SCAN+rVV10": 0.18, "HSE06-D3(BJ)": 0.03, "rev-vdW-DF2": 0.15, "RPBE": -0.13, "ωB97M-V": 0.12}, "agreement": "The slab's 4 methods with dispersion agree on the sign, and span 0.15 eV, or 83% of r²SCAN+rVV10's value. RPBE, without dispersion, has the opposite sign to r²SCAN+rVV10.", "zero_point_term_to_add_eV": {"r²SCAN+rVV10": 0.08}}, {"quantity": "reaction energy to the lowest product found", "definition": "The same equation's energy, to the lowest product of a separate search over sites and conformers, which a learned potential proposed and DFT relaxed. No path to that product was calculated. This case's series take this value. Its route or site, before it relaxed: at the grafted Fe, with the molecule's proton passed on by an OH bonded to one Si. In it O105 is bonded to H124, Si82 and Fe112; Fe112 is bonded to O98, O105 and S123; S123 is bonded to H125 and Fe112; H124 is bonded to O105.", "eV": {"r²SCAN+rVV10": 0.06, "HSE06-D3(BJ)": -0.11, "rev-vdW-DF2": 0.03, "RPBE": -0.24, "ωB97M-V": 0.0}, "agreement": "The slab's 4 methods with dispersion disagree on the sign, and span 0.17 eV. RPBE, without dispersion, has the opposite sign to r²SCAN+rVV10."}, {"quantity": "reaction energy before anything leaves", "definition": "The energy of the path's end less that of the reactants apart.", "eV": {"r²SCAN+rVV10": -0.93, "HSE06-D3(BJ)": -0.75, "rev-vdW-DF2": -0.89, "RPBE": -0.28, "ωB97M-V": -0.53}, "agreement": "The slab's 4 methods with dispersion agree on the sign, and span 0.40 eV, or 43% of r²SCAN+rVV10's value. RPBE, without dispersion, has the same sign as r²SCAN+rVV10.", "zero_point_term_to_add_eV": {"r²SCAN+rVV10": 0.15}}, {"quantity": "desorption energy of what leaves", "definition": "The energy of the products apart less that of the path's end. It includes the surface's relaxation afterwards, and no barrier to it was searched for.", "eV": {"r²SCAN+rVV10": 1.1, "HSE06-D3(BJ)": 0.79, "rev-vdW-DF2": 1.04, "RPBE": 0.16, "ωB97M-V": 0.65}, "agreement": "The slab's 4 methods with dispersion agree on the sign, and span 0.45 eV, or 41% of r²SCAN+rVV10's value. RPBE, without dispersion, has the same sign as r²SCAN+rVV10.", "zero_point_term_to_add_eV": {"r²SCAN+rVV10": -0.07}}], "rate_constants": {"about": "log₁₀ of rates in s⁻¹ over one saddle at one site, by harmonic transition-state theory. Each takes its method's energies, and r²SCAN+rVV10's quantum vibrations of the atoms that the zero-point terms cover, with those under 50 cm⁻¹ raised to that. The spread is that of the methods with dispersion. It isn't the whole error, since tunnelling, other paths, anharmonic motion and the other atoms' entropy are left out. None is given where a barrier is too low for the theory, or from a molecule that the method binds by under 3kT. They haven't been checked against measurements, and aren't rates of growth or etching.", "tables": [{"of": "From the gas over the saddle. It's for a free site and an ideal gas at 1 Torr, and holds while adsorbed molecules mostly desorb again. None is given where they would mostly fill the site. The products lie above this saddle, so the whole step can be far slower.", "rates": [{"celsius": 100, "log10_per_second": {"r²SCAN+rVV10": 2.0, "HSE06-D3(BJ)": 2.5, "rev-vdW-DF2": 1.3, "RPBE": -3.4, "ωB97M-V": -1.8}, "spread_in_decades": 4.3}, {"celsius": 200, "log10_per_second": {"r²SCAN+rVV10": 2.0, "HSE06-D3(BJ)": 2.4, "rev-vdW-DF2": 1.4, "RPBE": -2.3, "ωB97M-V": -1.0}, "spread_in_decades": 3.4}, {"celsius": 300, "log10_per_second": {"r²SCAN+rVV10": 2.1, "HSE06-D3(BJ)": 2.4, "rev-vdW-DF2": 1.6, "RPBE": -1.5, "ωB97M-V": -0.4}, "spread_in_decades": 2.8}, {"celsius": 400, "log10_per_second": {"r²SCAN+rVV10": 2.1, "HSE06-D3(BJ)": 2.4, "rev-vdW-DF2": 1.7, "RPBE": -0.9, "ωB97M-V": 0.0}, "spread_in_decades": 2.4}]}, {"of": "From the path's start over the saddle. The molecule can desorb instead, so this doesn't rank gases by how readily they react. The products lie above this saddle, so the whole step can be far slower.", "rates": [{"celsius": 100, "log10_per_second": {"r²SCAN+rVV10": 6.1, "HSE06-D3(BJ)": 6.5, "rev-vdW-DF2": 6.2, "RPBE": null, "ωB97M-V": 2.7}, "spread_in_decades": 3.8}, {"celsius": 200, "log10_per_second": {"r²SCAN+rVV10": 7.5, "HSE06-D3(BJ)": 7.8, "rev-vdW-DF2": 7.6, "RPBE": null, "ωB97M-V": 4.7}, "spread_in_decades": 3.1}, {"celsius": 300, "log10_per_second": {"r²SCAN+rVV10": 8.4, "HSE06-D3(BJ)": 8.6, "rev-vdW-DF2": 8.4, "RPBE": null, "ωB97M-V": 6.1}, "spread_in_decades": 2.5}, {"celsius": 400, "log10_per_second": {"r²SCAN+rVV10": 9.0, "HSE06-D3(BJ)": 9.2, "rev-vdW-DF2": 9.1, "RPBE": null, "ωB97M-V": 7.1}, "spread_in_decades": 2.1}]}, {"of": "Backwards from the path's end over the saddle. The molecule can desorb instead, so this doesn't rank gases by how readily they react.", "rates": [{"celsius": 100, "log10_per_second": {"r²SCAN+rVV10": 2.8, "HSE06-D3(BJ)": 5.6, "rev-vdW-DF2": 2.6, "RPBE": null, "ωB97M-V": 4.3}, "spread_in_decades": 3.0}, {"celsius": 200, "log10_per_second": {"r²SCAN+rVV10": 5.1, "HSE06-D3(BJ)": 7.3, "rev-vdW-DF2": 4.9, "RPBE": null, "ωB97M-V": 6.2}, "spread_in_decades": 2.4}, {"celsius": 300, "log10_per_second": {"r²SCAN+rVV10": 6.6, "HSE06-D3(BJ)": 8.4, "rev-vdW-DF2": 6.4, "RPBE": null, "ωB97M-V": 7.6}, "spread_in_decades": 2.0}, {"celsius": 400, "log10_per_second": {"r²SCAN+rVV10": 7.7, "HSE06-D3(BJ)": 9.2, "rev-vdW-DF2": 7.5, "RPBE": null, "ωB97M-V": 8.5}, "spread_in_decades": 1.7}]}]}, "notes": ["HSE06-D3(BJ)'s values are less sure, since the program warned of the surface before the step and the path's start (dispersion reference change)."], "states": {"about": "All of these are r²SCAN+rVV10's, unless a key names another method. An atom's number is its place in the cell, and a bonded neighbour is any atom within about 1.3 times the sum of the covalent radii, which at a saddle can be a mere contact. Energies count from the surface before the step, with any arriving gas far away. An imaginary wavenumber is from DFT's curvature along a direction that the optimiser's model gave, so its size is a lower limit. Stiff vibrations are the harmonic ones above 1300 cm⁻¹, of the atoms around the reacting bonds alone. Atoms' moments are Hirshfeld's. A slab's gap and edges are those of the whole thin slab at its k-points, surface states and underside included, so they aren't the material's own. Where a molecule has no bound empty level, its LUMO is a state of its box. The dipole is the whole cell's, and is positive where its positive end is on top.", "in_order": [{"state": "the surface before the step", "is": "a minimum", "lengths_Å": {"Fe112–C113": 2.2, "Fe112–C114": 2.25, "Fe112–C115": 2.34, "Fe112–C116": 2.35, "Fe112–C117": 2.25}, "bonded_neighbours_Å": {"Fe112": "O98 1.84, O104 2.25, C113 2.20, C114 2.25, C117 2.25, C115 2.34, C116 2.35", "C113": "H118 1.08, C114 1.42, C117 1.43, Fe112 2.20", "C114": "H119 1.08, C115 1.42, C113 1.42, Fe112 2.25", "C115": "H120 1.08, C116 1.41, C114 1.42, Fe112 2.34", "C116": "H121 1.08, C115 1.41, C117 1.42, Fe112 2.35", "C117": "H122 1.08, C116 1.42, C113 1.43, Fe112 2.25"}, "bader_charges_e": {"Fe112": 1.25, "C113": -0.16, "C114": -0.15, "C115": -0.12, "C116": -0.12, "C117": -0.18}, "moments_muB": {"cell": 4.0, "Fe112": 3.48, "O98": 0.13}, "gap_eV": {"r²SCAN+rVV10": 1.81, "HSE06-D3(BJ)": 3.98}, "band_edges_from_the_vacuum_eV": {"r²SCAN+rVV10": {"highest_filled": -4.85, "lowest_empty": -3.04}, "HSE06-D3(BJ)": {"highest_filled": -5.85, "lowest_empty": -1.86}}, "dipole_e_Å": 0.03}, {"state": "the arriving gas", "is": "a molecule of H₂S", "lengths_Å": {"S123–H124": 1.34}, "stiff_vibrations_per_cm": [2703, 2716], "bonded_neighbours_Å": {"S123": "H125 1.34, H124 1.34", "H124": "S123 1.34"}, "bader_charges_e": {"S123": 0.05, "H124": -0.03}, "homo_lumo_gap_eV": {"r²SCAN+rVV10": 6.17, "HSE06-D3(BJ)": 6.44}}, {"state": "the path's start", "is": "a minimum", "energy_eV": -0.55, "lengths_Å": {"H124–C114": 4.41, "Fe112–S123": 2.5, "S123–H124": 1.35, "Fe112–C113": 2.43, "Fe112–C114": 2.43, "Fe112–C115": 2.28, "Fe112–C116": 2.19, "Fe112–C117": 2.28}, "bonded_neighbours_Å": {"Fe112": "O98 1.92, C116 2.19, C115 2.28, C117 2.28, S123 2.50", "C113": "H118 1.08, C114 1.41, C117 1.42", "C114": "H119 1.08, C113 1.41, C115 1.42", "C115": "H120 1.08, C114 1.42, C116 1.42, Fe112 2.28", "C116": "H121 1.08, C115 1.42, C117 1.43, Fe112 2.19", "C117": "H122 1.08, C113 1.42, C116 1.43, Fe112 2.28", "S123": "H124 1.35, H125 1.35, Fe112 2.50", "H124": "S123 1.35"}, "bader_charges_e": {"Fe112": 1.26, "C113": -0.1, "C114": -0.12, "C115": -0.15, "C116": -0.17, "C117": -0.16, "S123": -0.04, "H124": 0.02, "sum over the atoms from the gas": 0.05}, "moments_muB": {"cell": 4.0, "Fe112": 3.46, "O98": 0.12}, "gap_eV": {"r²SCAN+rVV10": 1.85, "HSE06-D3(BJ)": 3.83}, "dipole_e_Å": -0.1}, {"state": "the saddle", "is": "a saddle", "energy_eV": 0.02, "lengths_Å": {"H124–C114": 1.48, "Fe112–S123": 2.41, "S123–H124": 1.61, "Fe112–C113": 2.82, "Fe112–C114": 3.04, "Fe112–C115": 2.75, "Fe112–C116": 2.22, "Fe112–C117": 2.26}, "angles_deg": {"S123–H124–C114": 166, "Fe112–C114–H124": 54, "H124–S123–Fe112": 73, "C113–Fe112–S123": 81, "C114–Fe112–S123": 67, "C115–Fe112–S123": 83, "C116–Fe112–S123": 113, "C117–Fe112–S123": 110}, "imaginary_wavenumber_per_cm": 816, "bonded_neighbours_Å": {"Fe112": "O98 1.88, O104 2.26, C116 2.22, C117 2.26, S123 2.41", "C113": "H118 1.08, C117 1.40, C114 1.43", "C114": "H119 1.08, C113 1.43, C115 1.43", "C115": "H120 1.08, C116 1.40, C114 1.43", "C116": "H121 1.08, C115 1.40, C117 1.45, Fe112 2.22", "C117": "H122 1.08, C113 1.40, C116 1.45, Fe112 2.26", "S123": "H125 1.34, H124 1.61, Fe112 2.41", "H124": "S123 1.61"}, "bader_charges_e": {"Fe112": 1.29, "C113": -0.06, "C114": -0.15, "C115": -0.07, "C116": -0.18, "C117": -0.18, "S123": -0.38, "H124": 0.24}, "moments_muB": {"cell": 4.0, "Fe112": 3.52, "O98": 0.14}, "gap_eV": {"r²SCAN+rVV10": 1.67, "HSE06-D3(BJ)": 3.98}, "dipole_e_Å": 0.27}, {"state": "the path's end", "is": "a minimum", "energy_eV": -0.93, "lengths_Å": {"H124–C114": 1.09, "Fe112–S123": 2.31, "S123–H124": 3.93, "Fe112–C113": 3.25, "Fe112–C114": 2.99, "Fe112–C115": 2.14, "Fe112–C116": 2.12, "Fe112–C117": 2.85}, "bonded_neighbours_Å": {"Fe112": "O98 1.90, O104 2.10, C116 2.12, C115 2.14, S123 2.31", "C113": "H118 1.08, C117 1.35, C114 1.50", "C114": "H124 1.09, H119 1.10, C113 1.50, C115 1.51", "C115": "H120 1.08, C116 1.40, C114 1.51, Fe112 2.14", "C116": "H121 1.08, C115 1.40, C117 1.47, Fe112 2.12", "C117": "H122 1.08, C113 1.35, C116 1.47", "S123": "H125 1.34, Fe112 2.31", "H124": "C114 1.09"}, "bader_charges_e": {"Fe112": 1.36, "C113": -0.04, "C114": 0.03, "C115": -0.17, "C116": -0.17, "C117": -0.05, "S123": -0.47, "H124": 0.04}, "moments_muB": {"cell": 4.0, "Fe112": 3.54, "S123": 0.16, "O98": 0.13}, "gap_eV": {"r²SCAN+rVV10": 1.59, "HSE06-D3(BJ)": 3.32}, "dipole_e_Å": 0.34}, {"state": "the surface after the step", "is": "a minimum", "lengths_Å": {"Fe112–S123": 2.23}, "stiff_vibrations_per_cm": [2661], "bonded_neighbours_Å": {"Fe112": "O98 1.85, O104 2.08, S123 2.23", "S123": "H125 1.35, Fe112 2.23"}, "bader_charges_e": {"Fe112": 1.23, "S123": -0.49}, "moments_muB": {"cell": 4.0, "Fe112": 3.57, "O98": 0.15, "S123": 0.15}, "gap_eV": {"r²SCAN+rVV10": 1.84, "HSE06-D3(BJ)": 4.3}, "band_edges_from_the_vacuum_eV": {"r²SCAN+rVV10": {"highest_filled": -5.5, "lowest_empty": -3.66}, "HSE06-D3(BJ)": {"highest_filled": -6.86, "lowest_empty": -2.55}}, "dipole_e_Å": -0.13}, {"state": "the leaving gas", "is": "a molecule of C₅H₆", "lengths_Å": {"H124–C114": 1.1}, "bonded_neighbours_Å": {"C113": "H118 1.08, C117 1.35, C114 1.50", "C114": "H124 1.10, H119 1.10, C115 1.50, C113 1.50", "C115": "H120 1.08, C116 1.35, C114 1.50", "C116": "H121 1.08, C115 1.35, C117 1.46", "C117": "H122 1.08, C113 1.35, C116 1.46", "H124": "C114 1.10"}, "bader_charges_e": {"C113": -0.05, "C114": 0.02, "C115": -0.05, "C116": -0.04, "C117": -0.04, "H124": 0.03}, "homo_lumo_gap_eV": {"r²SCAN+rVV10": 4.15, "HSE06-D3(BJ)": 5.0}}]}, "structures": {"about": "Positions in Å of the reacting groups and the atoms that hold them, with the vacuum along +z. The slab is periodic in its plane, so two bonded atoms may be printed a cell apart. The minima and saddles are r²SCAN+rVV10's.", "the path's start": "O98 1.43 11.48 13.83; O104 4.65 11.49 14.11; Fe112 2.61 11.54 15.35; C113 4.11 12.74 16.84; C114 3.46 11.76 17.62; C115 2.06 11.98 17.52; C116 1.85 13.11 16.69; C117 3.13 13.57 16.25; H118 5.18 12.81 16.68; H119 3.94 10.97 18.17; H120 1.29 11.42 18.03; H121 0.90 13.58 16.47; H122 3.32 14.43 15.62; S123 2.69 9.10 15.84; H124 1.71 8.66 15.03; H125 3.65 8.53 15.06", "the saddle": "O98 1.47 11.47 13.77; O104 4.69 11.42 14.12; Fe112 2.69 11.39 15.19; C113 4.07 12.02 17.57; C114 3.03 11.30 18.22; C115 1.79 11.84 17.75; C116 2.06 12.81 16.77; C117 3.50 12.92 16.65; H118 5.13 11.86 17.71; H119 3.15 10.72 19.12; H120 0.80 11.52 18.06; H121 1.34 13.46 16.30; H122 4.03 13.64 16.06; S123 3.04 9.16 16.03; H124 3.05 10.14 17.30; H125 1.76 8.76 16.16", "the path's end": "O98 1.48 11.48 13.79; O104 4.73 11.32 14.05; Fe112 2.88 11.28 15.06; C113 4.92 13.58 16.12; C114 4.85 12.39 17.02; C115 3.38 12.02 17.00; C116 2.70 13.01 16.28; C117 3.68 13.93 15.71; H118 5.84 14.06 15.84; H119 5.14 12.66 18.05; H120 2.93 11.39 17.75; H121 1.64 13.21 16.33; H122 3.44 14.77 15.07; S123 2.72 9.06 15.65; H124 5.53 11.58 16.73; H125 3.16 9.06 16.92"}, "run_times": ["search for the lowest product with the learned potential PET-MAD and D3(BJ), 2 runs (125 to 133 atoms): 450 to 588 s each on 16 vCPUs (AMD EPYC, Intel Xeon).", "first guesses at the step's saddles with the learned potential PET-MAD and D3(BJ), 2 runs (125 to 133 atoms): 396 to 702 s each on 16 vCPUs (AMD EPYC, Intel Xeon).", "relaxations with a learned potential, and not DFT, 3 runs (114 to 125 atoms): 34 to 61 s each on one shared H100.", "checks of the proposed structures with the learned potential PET-MAD and D3(BJ), 3 runs (125 to 133 atoms): 86 to 328 s each on 8 vCPUs (AMD EPYC, Intel Xeon).", "r²SCAN+rVV10 relaxation in our DFT code, with the learned potential PET-MAD choosing the steps, 27 runs (112 to 125 atoms): 32 to 1,376 s each on 16 vCPUs (AMD EPYC, Intel Xeon).", "r²SCAN+rVV10 single point in our DFT code, with a search for lower electronic states, 30 runs (112 to 125 atoms): 43 to 1,296 s each on 16 vCPUs (AMD EPYC, Intel Xeon, Intel Xeon 6975P-C).", "r²SCAN+rVV10 relaxation of a molecule in our DFT code, with the learned potential PET-MAD choosing the steps, 4 runs (3 to 21 atoms): 14 to 92 s each on 8 vCPUs (AMD EPYC, Intel Xeon).", "r²SCAN+rVV10 single point of a molecule in our DFT code, with a search for lower electronic states, 4 runs (3 to 21 atoms): 20 to 186 s each on 8 vCPUs (AMD EPYC, Intel Xeon).", "search for the step's paths with the learned potential PET-MAD and D3(BJ) (125 atoms): 4,644 s on 16 vCPUs (Intel Xeon).", "searches for saddles and their ends with a learned potential, and not DFT, 3 runs (125 atoms): 17 to 558 s each on one shared H100.", "turning groups about their bonds, with no energies: 4 s on 4 vCPUs (Intel Xeon).", "r²SCAN+rVV10 search for saddles and their ends in our DFT code, with the learned potential PET-MAD choosing the steps (125 atoms): 3,567 s on 16 vCPUs (AMD EPYC).", "rev-vdW-DF2 single point in our DFT code, with a search for lower electronic states, 2 runs (114 to 122 atoms): 68 to 117 s each on 16 vCPUs (AMD EPYC).", "RPBE single point in our DFT code, with a search for lower electronic states, 2 runs (114 to 122 atoms): 75 to 123 s each on 16 vCPUs (AMD EPYC, Intel Xeon).", "HSE06-D3(BJ) single point in our DFT code, with a search for lower electronic states, 2 runs (114 to 122 atoms): 24 to 33 s each on one H100.", "ωB97M-V single point in our DFT code, with a search for lower electronic states, 2 runs (114 to 122 atoms): 73 to 89 s each on one H100.", "rev-vdW-DF2 single point of a molecule in our DFT code, with a search for lower electronic states, 2 runs (3 to 11 atoms): 12 to 28 s each on 8 vCPUs (AMD EPYC, Intel Xeon).", "RPBE single point of a molecule in our DFT code, with a search for lower electronic states, 2 runs (3 to 11 atoms): 6 to 13 s each on 8 vCPUs (AMD EPYC, AMD EPYC 9755).", "HSE06-D3(BJ) single point of a molecule in our DFT code, with a search for lower electronic states, 2 runs (3 to 11 atoms): 11 to 32 s each on 8 vCPUs (AMD EPYC, Intel Xeon).", "ωB97M-V single point of a molecule in our DFT code, with a search for lower electronic states, 2 runs (3 to 11 atoms): 30 to 96 s each on 8 vCPUs (AMD EPYC, Intel Xeon).", "rev-vdW-DF2 single points on 4 structures in our DFT code, with a search for lower electronic states (125 atoms): 424 s on 16 vCPUs (Intel Xeon).", "RPBE single points on 4 structures in our DFT code, with a search for lower electronic states (125 atoms): 311 s on 16 vCPUs (Intel Xeon).", "HSE06-D3(BJ) single points on 4 structures in our DFT code, with a search for lower electronic states (125 atoms): 77 s on one H100.", "ωB97M-V single points on 4 structures in our DFT code, with a search for lower electronic states (125 atoms): 252 s on one H100.", "r²SCAN+rVV10 force constants by finite differences in our DFT code, 5 runs (114 to 125 atoms): 759 to 3,455 s each on 16 vCPUs (AMD EPYC, AMD EPYC 9755, Intel Xeon).", "r²SCAN+rVV10 force constants by finite differences in our DFT code, 2 runs (3 to 11 atoms): 31 to 553 s each on 8 vCPUs (AMD EPYC, Intel Xeon)."]}